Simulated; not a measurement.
{"formula": "PrSmBr5", "space_group": "P2_1/m", "property": "magnetic ground state among collinear orders", "method": {"name": "r²SCAN+rVV10", "program": "our DFT code", "known_error": "On insulators without a U in our tests, it told rightly whether a magnet has a net moment or is an antiferromagnet in 124 of 135, missed measured ordered moments by 0.4 μB on average, and gave an order to 9 of 22 that really have none. Its competing phases and elements may have used any of our builds. Put on one zero, their energies agreed within 0.13 meV per atom in nine of ten, but about one magnetic run in fifty ended in another state."}, "notes": ["The moments are spins alone, and a site's is that within a sphere whose radius is about 0.4 of its atom's shortest bond.", "Pr and Sm are calculated as trivalent, with their 4f electrons held in the core, so those moments and levels are left out. Their PAW files are pslibrary's, regenerated with an added f projector that was set by agreement with VASP.", "Sm's empty 4f level may really lie below the conduction band, and narrow the gap. Sm is really divalent in salts such as its diiodide, but is held trivalent here. This crystal's salt-forming anions can't take three electrons from each Sm, so it may really hold Sm²⁺, with another gap, volume and energy, or lie above a mixture that does."], "caution": "Some of these results are doubtful; see the notes after them.", "structure": {"cell": {"a": 7.775, "b": 4.14, "c": 13.203, "beta": 89.14}, "sites": [["Pr", "2e", 0.0789, 0.25, 0.1622], ["Sm", "2e", 0.5775, 0.25, 0.6579], ["Br", "2e", 0.1533, 0.25, 0.9294], ["Br", "2e", 0.3109, 0.25, 0.4891], ["Br", "2e", 0.6635, 0.25, 0.276], ["Br", "2e", 0.6437, 0.25, 0.878], ["Br", "2e", 0.9539, 0.25, 0.6732]], "relaxed_in": "r²SCAN+rVV10", "starting_structure": "a calculated one from the Alexandria database"}, "values": {"magnetic_order_without_4f_moments": "antiferromagnetic", "kind_of_order_is_decided_in_this_method": false, "net_moment_without_4f_moments_μB_per_formula_unit": 0.0, "site_moments_without_4f_moments_μB": {"Pr": [0.16, -0.16], "Sm": [0.17, -0.17]}, "list_of_orders": [{"order": "the ground state's order (spins opposed in none of the Sm–Sm pairs at 4.82 Å, none of the Pr–Pr pairs at 4.93 Å and all of the Pr–Sm pairs at 5.97 Å)", "energy_meV_per_magnetic_atom": -1.0}, {"order": "spins opposed in none of the Sm–Sm pairs at 4.82 Å, all of the Pr–Pr pairs at 4.93 Å and all of the Pr–Sm pairs at 5.97 Å", "energy_meV_per_magnetic_atom": -1.0}, {"order": "spins opposed in all of the Sm–Sm pairs at 4.82 Å, all of the Pr–Pr pairs at 4.93 Å and all of the Pr–Sm pairs at 5.97 Å", "energy_meV_per_magnetic_atom": -0.8}, {"order": "parallel spins", "energy_meV_per_magnetic_atom": 0}]}, "ground_state": {"method": "r²SCAN+rVV10", "program": "our DFT code", "energy_above_hull_meV_per_atom": 0}, "notes_on_the_results": {"notes": ["By their coarse meshes of k-points, the list's energies can be several meV off.", "Its only moments lie outside the 4f shells of Pr and Sm. The real crystal's order would be set by the 4f moments, which are left out.", "The crystal's strongest bonds, judged by their lengths, formed layers before its relaxation, and now form a three-dimensional network.", "The magnetic order is undecided, since the lowest states are too close to rank with confidence. One of them has a net moment of 1.0 μB per formula unit, and the values are for another. Spins are parallel out to 4.93 Å, and opposed in all of the Pr–Sm pairs at 5.97 Å and in none at 7.18 Å. The spins form (1 0 −1) layers 1.1 to 5.6 Å apart, two up and two down.", "This is the lowest state found from 24 collinear starts. The list's distances and energies, per Pr or Sm atom, are from rougher runs with fewer k-points, on the structure relaxed from parallel spins. With the full k-points, and relaxed only where that promised a gain, this state lies 1.0 meV per Pr or Sm atom below parallel spins. Relaxing this order promised next to no gain, so its structure is the one to which the parallel start relaxed. The gap depends on the order: in r²SCAN+rVV10 and on the same k-points, another state, with a net moment of 1.0 μB per formula unit, has a gap that is 0.25 eV narrower. The list leaves out further states, from −0.7 up."]}}